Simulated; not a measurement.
{"formula": "TaNb2", "space_group": "Cmmm", "property": "relaxed structure and formation energy", "method": {"name": "r²SCAN", "program": "dft", "known_error": "On alloys and other crystals with few anions or none in our tests, it missed measured formation enthalpies by 0.05 eV per atom and volumes by 1.5% on average. Its competing phases and elements may have used any of our builds. Put on one zero, their energies agreed within 0.13 meV per atom in nine of ten, but about one magnetic run in fifty ended in another state."}, "notes": ["A learned potential took the relaxation's first steps, and DFT finished it. No distortion of lower symmetry was looked for, except any that an order of spins or orbitals brings, so the crystal may be unstable against one.", "The values with spin–orbit coupling rest on a further run, with no atom moved. All the others leave it out.", "The hull is built from a list of measured and predicted phases of these elements, in the same method. Most of those were relaxed by a learned potential and then loosely by DFT, which in a few left the potential's cell as it was.", "In our tests the cohesive energies of 22 transition metals missed by 0.4 eV per atom on average, and a compound carries its elements' errors in proportion.", "The states at the Fermi level are averaged over about 0.1 eV.", "A label such as Nb1 counts that element's sites, in the structure's order.", "The formation energy is relative to bcc Ta and bcc Nb."], "structure": {"cell": {"a": 4.685, "b": 13.985, "c": 3.302}, "sites": [["Ta", "4i", 0, 0.3307, 0], ["Nb", "2a", 0, 0, 0], ["Nb", "2c", 0.5, 0, 0.5], ["Nb", "4j", 0, 0.1646, 0.5]], "relaxed_in": "r²SCAN", "before_relaxation": {"source": "a guess, made by putting other elements into another crystal's structure, and relaxing or resizing it with learned potentials", "space_group": "Cmmm", "cell": {"a": 4.678, "b": 14.057, "c": 3.321}, "sites": [["Ta", "4i", 0, 0.3307, 0], ["Nb", "2a", 0, 0, 0], ["Nb", "2c", 0.5, 0, 0.5], ["Nb", "4j", 0, 0.1655, 0.5]]}}, "values": {"formation_energy_eV_per_atom": 0.001, "energy_above_hull_meV_per_atom": 5, "cohesive_energy_eV_per_atom": 6.94, "band_gap_eV": 0.0, "states_at_fermi_level_per_eV_per_atom": 1.34, "unenhanced_sommerfeld_coefficient_mJ_per_K2_per_mol_of_atoms": 3.17, "density_g_per_cm3": 11.26, "volume_Å3_per_atom": 18.03, "magnetic_order": "none", "formation_energy_with_spin_orbit_eV_per_atom": 0.001, "band_gap_with_spin_orbit_eV": 0.0, "states_at_fermi_level_with_spin_orbit_per_eV_per_atom": 1.36, "dimensions_of_bonding": 3, "is_polar": false, "nearest_neighbours_Å": {"Nb–Nb": 2.83, "Ta–Nb": 2.85}, "neighbours": {"Ta": "10 Nb (8 at 2.85 to 2.89 and 2 at 3.33 Å) and 4 Ta (2 at 3.25 and 2 at 3.30 Å)", "Nb1": "10 Nb (4 at 2.83, 4 at 2.87 and 2 at 3.30 Å) and 4 Ta at 3.33 Å", "Nb2": "10 Nb (4 at 2.87, 4 at 3.28 and 2 at 3.30 Å) and 4 Ta at 2.89 Å", "Nb3": "8 Nb (2 at 2.83 and 6 at 3.28 to 3.35 Å) and 6 Ta (2 at 2.85 and 4 at 2.87 Å)"}, "lowest_mixture_of_other_formulas": [{"formula": "Ta2Nb3", "space_group": "C2/m", "share_of_atoms": 0.686, "formation_energy_eV_per_atom": -0.005, "structure_is_by_analogy": true}, {"formula": "Ta3Nb13", "space_group": "Amm2", "share_of_atoms": 0.314, "formation_energy_eV_per_atom": -0.003, "structure_is_from": "Alexandria"}], "energy_above_that_mixture_meV_per_atom": 5}, "notes_on_the_results": {"notes": ["Another structure of this formula, one from Alexandria in space group I4/mmm, lies 1 meV per atom below the crystal, which counts as a tie, and has nearly the same volume.", "The relaxed crystal is itself among the listed phases, one built by analogy with a form of TaIr₂.", "No lower state came from starting with parallel or opposed spins."]}, "run_times": {"relaxation_and_ground_state": ["The learned potential PET-MAD, first guess at the structure, which DFT may not use (6 atoms): 12 s on 4 vCPUs (AMD EPYC).", "r²SCAN single point, 20 runs: from 6 s (6 atoms, 288 k-points, light settings) to 24 s (12 atoms, 144 k-points, spin-polarised, light settings) on 4 vCPUs (AMD EPYC), summing to 4.9 min.", "r²SCAN relaxation (6 atoms, 336 k-points, 6 steps): 17 s on 4 vCPUs (AMD EPYC).", "r²SCAN relaxation (6 atoms, 864 k-points, 5 steps): 11 s on 16 vCPUs (AMD EPYC).", "r²SCAN single point with band energies (6 atoms, 384 k-points, bands at 318 k-points): 7 s on 16 vCPUs (AMD EPYC).", "r²SCAN single point with density of states (6 atoms, 243 k-points, 1,944-point k-mesh for the density of states): 15 s on 4 vCPUs (AMD EPYC).", "r²SCAN+SOC single point with density of states (6 atoms, 243 k-points, 1,944-point k-mesh for the density of states): 20 s on 16 vCPUs (AMD EPYC).", "Together these used 33 vCPU-minutes."]}}